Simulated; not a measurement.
{"formula": "GaGeMoO6", "space_group": "P4_2nm", "property": "magnetic ground state among collinear orders", "method": {"name": "r²SCAN+U (U = 2.7 eV on Mo)", "program": "dft", "known_error": "On oxides and halides with a U in our tests, it told rightly whether a magnet has a net moment or is an antiferromagnet in 158 of 184, missed measured ordered moments by 0.3 μB on average, and gave an order to 10 of 11 that really have none. Its competing phases and elements may have used one too. Put on one zero, their energies agreed within 0.13 meV per atom in nine of ten, but about one magnetic run in fifty ended in another state."}, "notes": ["The moments are spins alone, and a site's is that within a sphere whose radius is about 0.4 of its atom's shortest bond. That holds only a third to three quarters of a 4d or 5d ion's spin.", "The gap in r²SCAN+U may be too narrow, but a U on Mo or W can also open a gap in a crystal that is really a metal.", "A U can give moments to a compound with one d electron that really has none, as it does the metal SrVO₃, and VO₂, whose ions really pair."], "caution": "Some of these results are doubtful; see the notes after them.", "values": {"magnetic_order": "antiferromagnetic", "kind_of_order_is_decided_in_this_method": true, "net_moment_μB_per_formula_unit": 0.0, "site_moments_μB": {"Mo": [0.57, -0.57]}, "list_of_orders": [{"order": "the ground state's order (spins opposed in none of the Mo–Mo pairs at 4.49 Å and all at 5.52 Å)", "energy_meV_per_magnetic_atom": -13.8}, {"order": "spins opposed in all of the Mo–Mo pairs at 4.49 Å and half at 5.52 Å", "energy_meV_per_magnetic_atom": -7.8}, {"order": "spins opposed in none of the Mo–Mo pairs at 4.49 Å and half at 5.52 Å", "energy_meV_per_magnetic_atom": -7.2}, {"order": "spins opposed in half of the Mo–Mo pairs at 4.49 Å and half at 5.52 Å", "energy_meV_per_magnetic_atom": -7.2}, {"order": "parallel spins", "energy_meV_per_magnetic_atom": 0}]}, "structure": {"cell": {"a": 4.493, "c": 9.019}, "sites": [["Ga", "2a", 0, 0, 0], ["Ge", "2a", 0, 0, 0.3344], ["Mo", "2a", 0, 0, 0.6669], ["O", "4c", 0.1924, 0.1924, 0.4959], ["O", "4c", 0.1955, 0.1955, 0.1739], ["O", "4c", 0.203, 0.203, 0.8348]], "relaxed_in": "r²SCAN+U (U = 2.7 eV on Mo)", "starting_structure": "a calculated one from the Alexandria database"}, "ground_state": {"method": "r²SCAN+U", "program": "dft", "energy_above_hull_meV_per_atom": 6}, "notes_on_the_results": {"notes": ["By their coarse meshes of k-points, the list's energies can be several meV off.", "Spins are parallel out to 4.49 Å, and opposed in all of the Mo–Mo pairs at 5.52 Å and in none at 6.35 Å. The spins form alternating (001) layers, 4.5 Å apart.", "This is the lowest state found from eight collinear starts. The list's distances and energies, per Mo, are from rougher runs with fewer k-points, on the structure relaxed from parallel spins. With the full k-points, and relaxed only where that promised a gain, this state lies 13.8 meV per Mo below parallel spins. Relaxing this order promised next to no gain, so its structure is the one to which the parallel start relaxed. The list leaves out the state without moments, which lies at +753.", "The electrons with a U may settle in several states, and this is the lowest that a search found in this cell."]}}